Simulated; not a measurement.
{"formula": "C7H6CuIN4", "space_group": "C2", "property": "Bader charges", "method": {"name": "r²SCAN+rVV10, with Bader's analysis of the density", "program": "our DFT code", "known_error": "In our tests on over 100 crystals, our DFT code's and VASP's mean charges of an element differed by 0.01 e in the median, and by about 0.3 e at most, in perchlorates, where our DFT code's match a calculation with all the electrons."}, "notes": ["Sites are numbered by element in the order of the structure's list, and are given only where an element's atoms differ by 0.05 e or more.", "A Bader charge is not an oxidation state: in a salt it's usually smaller, and in an alloy it also counts how the atoms share the space.", "Our own script averages the atoms' charges, and gives any maximum of the density on a bond between two like atoms of a non-metal or metalloid to those atoms.", "The values leave out spin–orbit coupling.", "The remaining notes are on the crystal's structure and ground state.", "r²SCAN binds monovalent Cu in halides too weakly against divalent Cu and the metal, by 0.3 to 0.5 eV for each Cu atom in our tests against measurement. So it makes the real CuCl, CuBr and CuI unstable, and halides with less Cu too stable.", "r²SCAN+rVV10 puts Cu's and Ag's filled d levels too high, so such a compound's gap is typically 0.6 to 1.1 eV too narrow, and can close."], "structure": {"cell": {"a": 20.887, "b": 6.067, "c": 7.303, "beta": 102.88}, "sites": [["Cu", "2a", 0, 0.003, 0], ["Cu", "2b", 0, 0.0844, 0.5], ["C", "4c", 0.0914, 0.4257, 0.4123], ["C", "4c", 0.0981, 0.3479, 0.1276], ["C", "4c", 0.1641, 0.8518, 0.3756], ["C", "4c", 0.1664, 0.6623, 0.2712], ["C", "4c", 0.2105, 0.013, 0.3671], ["C", "4c", 0.2446, 0.4789, 0.7446], ["C", "4c", 0.2472, 0.2813, 0.8425], ["N", "4c", 0.0542, 0.253, 0.3587], ["N", "4c", 0.0581, 0.2051, 0.1765], ["N", "4c", 0.1203, 0.4902, 0.2714], ["N", "4c", 0.2092, 0.623, 0.1657], ["H", "4c", 0.0978, 0.5074, 0.5465], ["H", "4c", 0.1109, 0.3575, -0.007], ["H", "4c", 0.1268, 0.8747, 0.4561], ["H", "4c", 0.2107, 0.1649, 0.4454], ["H", "4c", 0.2086, 0.6034, 0.7584], ["H", "4c", 0.2133, 0.2481, 0.932], ["I", "4c", 0.0655, 0.8283, 0.7791]], "relaxed_in": "r²SCAN+rVV10", "starting_structure": "a measured one from the Crystallography Open Database"}, "values": {"mean_charges_e": {"Cu": 0.58, "C": 0.51, "N": -1.08, "H": 0.12, "I": -0.56}, "charges_of_unlike_sites_e": {"C1": 1.05, "C2": 1.09, "C3": 0.01, "C4": 0.96, "C5": -0.03, "C6": -0.04, "C7": 0.56, "N1": -0.82, "N2": -0.81, "N3": -1.39, "N4": -1.29, "H1": 0.17, "H2": 0.17, "H3": 0.11, "H4": 0.07, "H5": 0.09, "H6": 0.08}, "mean_basin_volumes_Å3": {"Cu": 15.6, "C": 9.8, "N": 13.2, "H": 6.1, "I": 49.7}}, "ground_state": {"method": "r²SCAN+rVV10", "program": "our DFT code", "energy_above_hull_meV_per_atom": 243, "magnetic_order": "none"}, "run_times": {"this_property": ["Our DFT code, r²SCAN+rVV10 single point with Bader charges (38 atoms, 100 k-points): 41 s on 16 vCPUs (AMD EPYC)."]}}